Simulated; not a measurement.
{"formula": "C13H16N2O6", "space_group": "P-1", "property": "spin–orbit splittings at the band edges", "method": {"name": "r²SCAN with spin–orbit coupling", "program": "dft", "known_error": "In our tests on 11 semiconductors with no atom heavier than tellurium, r²SCAN's split-off energies were typically 5% under the measured ones (in Carrier and Wei, arXiv:cond-mat/0403409), while its gaps are usually too narrow, and its spin splittings have had only one test against measurement (Sakano et al., arXiv:1205.3005)."}, "notes": ["The bands, and so the gap, were made self-consistent with spin–orbit coupling, with no atom moved.", "The crystal has an inversion, which with time reversal keeps every level twofold, so no band's spins are split.", "Coordinates of k are in the reciprocal axes of the conventional cell.", "The remaining notes are on the crystal's structure and ground state.", "In a crystal of molecules, the gap in r²SCAN+rVV10 was typically 35 to 45% narrower than by G₀W₀ in our tests."], "structure": {"cell": {"a": 8.209, "b": 8.845, "c": 10.775, "alpha": 69.28, "beta": 79.95, "gamma": 63.43}, "sites": [["C", "2i", 0.0351, 0.1415, 0.1122], ["C", "2i", 0.0302, 0.764, 0.4588], ["C", "2i", 0.0252, 0.272, 0.2838], ["C", "2i", 0.0731, 0.7648, 0.5861], ["C", "2i", 0.0918, 0.7414, 0.8041], ["C", "2i", 0.1826, 0.2593, 0.6467], ["C", "2i", 0.2183, 0.1232, 0.2814], ["C", "2i", 0.2304, 0.085, 0.1508], ["C", "2i", 0.2837, 0.2065, 0.0317], ["C", "2i", 0.3486, 0.298, 0.6101], ["C", "2i", 0.3599, 0.6325, 0.112], ["C", "2i", 0.3796, 0.4792, 0.2364], ["C", "2i", 0.4609, 0.2167, 0.0156], ["H", "2i", 0.0021, 0.9651, 0.8808], ["H", "2i", 0.0248, 0.4038, 0.2501], ["H", "2i", 0.0723, 0.3557, 0.6885], ["H", "2i", 0.1862, 0.6128, 0.8656], ["H", "2i", 0.2327, 0.0034, 0.364], ["H", "2i", 0.213, 0.1266, 0.717], ["H", "2i", 0.2487, 0.4711, 0.2631], ["H", "2i", 0.3214, 0.9462, 0.1612], ["H", "2i", 0.2516, 0.7569, 0.1218], ["H", "2i", 0.3252, 0.1606, 0.2885], ["H", "2i", 0.3167, 0.4312, 0.5399], ["H", "2i", 0.3338, 0.612, 0.0247], ["H", "2i", 0.4005, 0.2904, 0.6998], ["H", "2i", 0.4186, 0.5004, 0.3184], ["H", "2i", 0.4556, 0.2022, 0.566], ["H", "2i", 0.4819, 0.3534, 0.2244], ["O", "2i", 0.022, 0.2515, 0.9725], ["O", "2i", 0.1149, 0.7905, 0.3553], ["O", "2i", 0.1172, 0.2685, 0.5257], ["O", "2i", 0.2025, 0.8252, 0.7109], ["O", "2i", 0.4141, 0.8893, 0.9095], ["O", "2i", 0.4678, 0.3509, 0.9107], ["N", "2i", 0.168, 0.2951, 0.9378], ["N", "2i", 0.1914, 0.8225, 0.5865]], "relaxed_in": "r²SCAN+rVV10", "starting_structure": "a measured one from the Crystallography Open Database"}, "values": {"r²SCAN_gap_without_the_coupling_eV": 3.38, "r²SCAN_gap_with_the_coupling_eV": 3.38, "valence_top_at": "zone-boundary point k = (0, 0, 0.5)", "conduction_bottom_at": "zone-boundary point k = (0, 0.5, 0.5)", "valence_spin_splitting_meV": 0, "valence_spin_splitting_coefficient_α_eV_Å": 0, "conduction_spin_splitting_meV": 0, "conduction_spin_splitting_coefficient_α_eV_Å": 0}, "ground_state": {"method": "r²SCAN+rVV10", "program": "dft", "energy_above_hull_meV_per_atom": 311, "magnetic_order": "none"}, "notes_on_the_results": {"notes": ["Without the coupling, the conduction edge at the zone-boundary point k = (0, 0.5, 0.5) has three levels within 245 meV. With it, the second pair of levels there lies 105 meV higher than the first, and the third 245 meV higher. The closest fit to one threefold level has a split-off energy of under 1 meV. That doesn't count as a value, since unrelated levels can fit so small an energy by chance.", "Without the coupling, the valence edge isn't a threefold level that lies clear of the other bands, so it gets no split-off energy.", "The remaining notes are on the crystal's structure and ground state.", "Its volume ends 9% smaller than in the measured structure from which it began. The calculation leaves out thermal and zero-point expansion."]}, "run_times": {"this_property": ["r²SCAN single point, 2 runs (74 atoms): 23 s (18 k-points) and 42 s (75 k-points) on 16 vCPUs (Intel Xeon).", "r²SCAN single point with band energies, 2 runs (74 atoms, 18 k-points): 33 s (bands at 46 k-points) and 98 s (bands at 98 k-points) on 16 vCPUs (Intel Xeon).", "r²SCAN+SOC single point with band energies (74 atoms, 18 k-points, with a search for the band edges over many further k-points): 54 s on 16 vCPUs (Intel Xeon).", "Together these used 67 vCPU-minutes."]}}